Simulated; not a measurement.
{"material": "amorphous Si₀.₇Al₀.₃O₁.₈₅ on monolayer MoTe₂", "family": "amorphous insulators on monolayer channels", "design": {"channel": "MoTe2", "host": "Si", "guest": "Al", "share": 0.3, "nitrogen": 0}, "what": "one periodic stack of amorphous Si₀.₇Al₀.₃O₁.₈₅ and monolayer MoTe₂, with two interfaces", "formula": "Al16Mo12H8O104Si38Te24", "method": "A stack is periodic, with one perfect trigonal prismatic sheet of 12 formula units between the two faces of a film of the insulator. The film was melted and quenched alone by the learned potential PET-MAD, with every mass set to 25 u, and four hydrogens on each face, which extra anions balance (two H₂O in an oxide). Restraints kept it within 21 Å, the anions apart, and each hydrogen on an anion near its face. That potential, with D3's dispersion, laid the sheet on the film and set the stack's height. Then r²SCAN+rVV10 relaxed its atoms for up to about eight steps at Γ, and r²SCAN at one other k-point lined up the sheet and the film's middle by the potentials at their atoms. The insulator's edges are medians over 6 cells of the glass alone, which PET-MAD quenched and r²SCAN relaxed. They are from PBE0 with 1/ε∞ of exact exchange, in one snapshot of PET-MAD's zero-point and 300 K vibrations. The sheet is cut from the 2H crystal, as r²SCAN+rVV10 relaxes that. Its edges are the free sheet's in HSE06, each moved as spin–orbit coupling moves r²SCAN's. The code is our DFT code, but for the crystal, the spin–orbit shifts and the glass's ε∞, which are VASP's.", "check_against_measurements": {"summary": "This method failed its check, against 20 barriers for holes by photoemission on MoS₂ and WS₂ of one or more layers. A change of insulator was 1.31 eV off (root mean square), where 0.5 was allowed and predicting no change gives 1.28. The values were 1.0 eV off, and the worst, one each of TiO₂ and ZnO, 2.5 eV. Three changes of channel on silica were 0.95 eV off, against 0.57. Six conduction edges by internal photoemission were from 0.4 eV too low to 1.4 eV too high. These figures are from before hydrogen was tethered to the anions in the melt. The channel's gap, which the barrier for electrons subtracts, is unchecked, as are the density, the permittivity and the bonds.", "properties": {}}, "caveats": ["The barriers rest on the dipoles of the film's faces, which the potential and the assumed amount of hydrogen set, and the standard errors leave that out. The potential feels no long-range field, and nothing keeps a film unpolarised. So a stack's barriers are for the film's middle, between faces whose own can differ by 2 eV. An insulator that is grown on a sheet may meet it quite differently, and its screening of the sheet's gap isn't included.", "A stack has a gap if r²SCAN gives it over 0.3 eV at its one k-point. The others are averaged in, and the mean is unsound if they are the majority.", "By our own rule, a cell is partly crystallised if its cations' strongest Bragg peak is over half a perfect crystal's. Glassy ones have 0.15 to 0.4 of it, and some lie between.", "The hybrid's gaps of these glasses can miss those of real films by about 2 eV either way. Silica's is 9.9 eV against a measured 8.9 (Afanas'ev and Stesmans, 2000).", "The quick quench leaves defects in some films, such as molecules of water, or silicon with under four anions."], "against_photoemission": "This very pair wasn't compared. In the check's SiO₂ on multilayer MoTe₂, the insulator's conduction edge over the channel's valence edge is 0.28 eV below one group's measured value. This design may miss by another amount.", "this_stack": {"electron_barrier_ev": 2.282, "hole_barrier_ev": 5.283, "r2scan_gap_at_one_k_point_ev": 1.527}, "mean_of_all_stacks": {"electron_barrier_ev": 2.535, "hole_barrier_ev": 5.03, "percent_with_a_gap": 100.0}, "partly_crystallised": false, "strongest_bragg_peak_of_the_cations": 0.294, "closest_pair_across_without_hydrogen": {"atoms": "Te–O", "angstrom": 3.18}, "hydrogens_on_no_anion": 0, "oxygens_with_two_or_more_hydrogens": 0, "silicons_with_under_four_anions": 0, "quench_ps": 13.8, "structure_from_learned_potential": {"lattice_angstrom": [[12.271, 0.0, 0.0], [-6.135, 10.627, 0.0], [0.0, 0.0, 27.91]], "sites_fractional": [["Mo", 0.153, 0.6448, 0.0683], ["Te", 0.8174, 0.3065, 0.0054], ["Te", 0.8202, 0.312, 0.1327], ["Mo", 0.3183, 0.9778, 0.0692], ["Te", 0.987, 0.6449, 0.0033], ["Te", 0.9863, 0.6447, 0.1323], ["Mo", 0.1523, 0.1441, 0.0676], ["Te", 0.8192, 0.8111, 0.0039], ["Te", 0.8194, 0.811, 0.1325], ["Mo", 0.3196, 0.478, 0.0678], ["Te", 0.9855, 0.1443, 0.0037], ["Te", 0.9871, 0.1443, 0.1326], ["Mo", 0.4862, 0.811, 0.0687], ["Te", 0.1522, 0.4777, 0.0038], ["Te", 0.1542, 0.4785, 0.1327], ["Mo", 0.4852, 0.3104, 0.068], ["Te", 0.153, 0.9771, 0.0038], ["Te", 0.1513, 0.9782, 0.1328], ["Mo", 0.6528, 0.6448, 0.0677], ["Te", 0.3197, 0.3113, 0.0033], ["Te", 0.318, 0.3102, 0.1317], ["Mo", 0.8195, 0.9781, 0.0685], ["Te", 0.4861, 0.645, 0.0035], ["Te", 0.4858, 0.6434, 0.1326], ["Mo", 0.6506, 0.1431, 0.0697], ["Te", 0.3198, 0.8122, 0.0044], ["Te", 0.3193, 0.8112, 0.1332], ["Mo", 0.8216, 0.4784, 0.0674], ["Te", 0.4847, 0.1421, 0.0051], ["Te", 0.4843, 0.1453, 0.1336], ["Mo", 0.9859, 0.811, 0.0681], ["Te", 0.6527, 0.4769, 0.0034], ["Te", 0.6558, 0.4781, 0.1304], ["Mo", 0.9873, 0.311, 0.0687], ["Te", 0.6521, 0.978, 0.0043], ["Te", 0.6526, 0.977, 0.1333], ["O", 0.808, 0.9854, 0.4128], ["O", 0.4973, 0.897, 0.6824], ["O", 0.8157, 0.8409, 0.6409], ["O", 0.3735, 0.4787, 0.2776], ["Al", 0.214, 0.7195, 0.5319], ["Al", 0.9935, 0.433, 0.6243], ["Si", 0.7913, 0.7052, 0.8562], ["Si", 0.4459, 0.3987, 0.2753], ["O", 0.5051, 0.3153, 0.7305], ["O", 0.9424, 0.4355, 0.7352], ["O", 0.311, 0.9009, 0.3445], ["O", 0.1112, 0.5386, 0.6592], ["O", 0.0722, 0.2037, 0.3454], ["O", 0.4996, 0.7103, 0.5146], ["O", 0.7157, 0.3898, 0.6806], ["O", 0.8597, 0.2042, 0.7582], ["Si", 0.2421, 0.1065, 0.2781], ["O", 0.1627, 0.7457, 0.4694], ["O", 0.0261, 0.8897, 0.7424], ["O", 0.8888, 0.3891, 0.4964], ["Si", 0.3573, 0.5702, 0.3157], ["Si", 0.9474, 0.3108, 0.722], ["Al", 0.8898, 0.937, 0.8329], ["Al", 0.6661, 0.8789, 0.7757], ["O", 0.1964, 0.5691, 0.5262], ["O", 0.9826, 0.5345, 0.8209], ["Al", 0.9463, 0.2346, 0.3543], ["O", 0.5166, 0.4747, 0.4828], ["O", 0.9248, 0.2454, 0.4166], ["O", 0.8989, 0.2901, 0.6625], ["O", 0.3749, 0.8181, 0.5377], ["Al", 0.7543, 0.1102, 0.8001], ["O", 0.8393, 0.1093, 0.5006], ["Al", 0.8197, 0.4423, 0.5358], ["Si", 0.5273, 0.6047, 0.8189], ["O", 0.9303, 0.6431, 0.7542], ["Si", 0.5031, 0.3513, 0.4572], ["O", 0.1292, 0.7397, 0.5757], ["O", 0.771, 0.6139, 0.621], ["O", 0.2364, 0.4788, 0.3489], ["O", 0.7009, 0.1693, 0.8432], ["O", 0.5035, 0.2439, 0.6415], ["O", 0.1836, 0.0502, 0.3355], ["O", 0.8452, 0.7777, 0.8023], ["O", 0.9947, 0.3929, 0.3388], ["Si", 0.1776, 0.2719, 0.7044], ["Si", 0.0956, 0.8258, 0.4463], ["Al", 0.958, 0.1995, 0.5439], ["O", 0.6671, 0.3681, 0.5735], ["O", 0.4474, 0.1225, 0.566], ["O", 0.9275, 0.9559, 0.3355], ["Si", 0.1436, 0.8176, 0.624], ["O", 0.3547, 0.2486, 0.2823], ["O", 0.7791, 0.9842, 0.8197], ["O", 0.8536, 0.6205, 0.8675], ["O", 0.7819, 0.7039, 0.714], ["O", 0.0364, 0.3649, 0.5792], ["O", 0.0848, 0.3244, 0.7212], ["O", 0.1477, 0.6462, 0.746], ["O", 0.2803, 0.0206, 0.2485], ["Si", 0.8676, 0.7256, 0.5148], ["Si", 0.4801, 0.7947, 0.5618], ["O", 0.3437, 0.6826, 0.2931], ["O", 0.7269, 0.3912, 0.8287], ["Si", 0.202, 0.6579, 0.6913], ["Si", 0.1194, 0.4954, 0.3639], ["O", 0.6823, 0.1567, 0.4324], ["O", 0.5925, 0.2586, 0.9016], ["O", 0.4324, 0.7169, 0.6113], ["O", 0.5188, 0.5148, 0.7747], ["O", 0.3751, 0.744, 0.4375], ["O", 0.5816, 0.7306, 0.6812], ["O", 0.8829, 0.4366, 0.9026], ["Al", 0.5871, 0.6349, 0.4877], ["O", 0.1848, 0.7782, 0.2648], ["Al", 0.6929, 0.0405, 0.5327], ["Si", 0.2995, 0.0764, 0.5742], ["O", 0.7449, 0.4518, 0.3642], ["O", 0.6068, 0.937, 0.4762], ["Si", 0.7785, 0.1628, 0.6345], ["Si", 0.5991, 0.1713, 0.4726], ["Al", 0.7572, 0.4697, 0.6263], ["O", 0.2562, 0.3934, 0.5642], ["O", 0.4022, 0.5436, 0.8522], ["O", 0.0402, 0.0361, 0.8143], ["O", 0.6047, 0.3099, 0.4745], ["Si", 0.8591, 0.4937, 0.8538], ["O", 0.8192, 0.0951, 0.3317], ["O", 0.7277, 0.0646, 0.6778], ["O", 0.7413, 0.7228, 0.4991], ["Si", 0.355, 0.1554, 0.8187], ["O", 0.6826, 0.8322, 0.3455], ["Si", 0.5719, 0.2238, 0.5937], ["Al", 0.9858, 0.3674, 0.4589], ["O", 0.4736, 0.6217, 0.3522], ["Si", 0.4278, 0.3725, 0.7568], ["O", 0.0711, 0.7964, 0.3902], ["O", 0.496, 0.1745, 0.8159], ["O", 0.6626, 0.1801, 0.6193], ["Si", 0.3252, 0.0813, 0.4723], ["O", 0.5578, 0.7383, 0.798], ["O", 0.5734, 0.1446, 0.712], ["Si", 0.7335, 0.7945, 0.6895], ["O", 0.0636, 0.1573, 0.5656], ["O", 0.621, 0.995, 0.763], ["Si", 0.6276, 0.2461, 0.8459], ["O", 0.8473, 0.5872, 0.5175], ["O", 0.827, 0.134, 0.586], ["O", 0.6756, 0.6222, 0.3803], ["O", 0.2489, 0.048, 0.7838], ["Si", 0.5768, 0.2743, 0.6923], ["O", 0.317, 0.1228, 0.8754], ["Si", 0.599, 0.0276, 0.7072], ["Si", 0.8763, 0.7598, 0.6178], ["Si", 0.9, 0.7548, 0.7498], ["O", 0.5211, 0.3782, 0.3998], ["Si", 0.112, 0.0286, 0.7667], ["O", 0.8877, 0.4685, 0.5979], ["O", 0.6113, 0.9166, 0.5722], ["Si", 0.0578, 0.0798, 0.3225], ["Al", 0.2675, 0.7632, 0.3132], ["O", 0.0753, 0.3276, 0.4984], ["Si", 0.8069, 0.9697, 0.3562], ["O", 0.3188, 0.3679, 0.723], ["O", 0.2135, 0.7827, 0.666], ["Al", 0.7899, 0.1026, 0.4402], ["O", 0.3619, 0.2264, 0.464], ["Si", 0.6278, 0.4765, 0.3641], ["O", 0.5756, 0.7227, 0.4335], ["O", 0.6438, 0.1532, 0.5254], ["Si", 0.5082, 0.7958, 0.4635], ["O", 0.3381, 0.6664, 0.6969], ["O", 0.0065, 0.7865, 0.6446], ["O", 0.8462, 0.8383, 0.8837], ["O", 0.5021, 0.4144, 0.2213], ["O", 0.2448, 0.0208, 0.5207], ["Al", 0.2041, 0.934, 0.3682], ["O", 0.23, 0.9681, 0.6136], ["O", 0.9169, 0.8063, 0.5637], ["Si", 0.1561, 0.4287, 0.5413], ["O", 0.4477, 0.0694, 0.4635], ["O", 0.1763, 0.2684, 0.6471], ["O", 0.1086, 0.5011, 0.4243], ["O", 0.7678, 0.8985, 0.7302], ["O", 0.3624, 0.2866, 0.8042], ["Si", 0.0035, 0.5666, 0.7639], ["O", 0.6409, 0.6207, 0.8545], ["Al", 0.2163, 0.6731, 0.426], ["O", 0.2161, 0.9787, 0.4336], ["O", 0.5624, 0.4536, 0.3118], ["Si", 0.1944, 0.2521, 0.5904], ["O", 0.1309, 0.1341, 0.7277], ["O", 0.9833, 0.8121, 0.4773], ["O", 0.1073, 0.0982, 0.2662], ["O", 0.2908, 0.2, 0.5851], ["Si", 0.4664, 0.7545, 0.6676], ["Si", 0.6074, 0.7053, 0.3761], ["O", 0.1754, 0.6507, 0.3617], ["H", 0.8222, 0.5107, 0.3489], ["H", 0.2391, 0.9269, 0.2528], ["H", 0.557, 0.5011, 0.2128], ["H", 0.1605, 0.7203, 0.2385], ["H", 0.8073, 0.3766, 0.919], ["H", 0.233, 0.1035, 0.8836], ["H", 0.503, 0.2189, 0.9075], ["H", 0.3333, 0.5522, 0.8404]]}, "structure_after_r2scan": {"lattice_angstrom": [[12.271, 0.0, 0.0], [-6.135, 10.627, 0.0], [0.0, 0.0, 27.91]], "sites_fractional": [["Mo", 0.1579, 0.5896, 0.0687], ["Te", 0.8235, 0.254, 0.004], ["Te", 0.8246, 0.2551, 0.1325], ["Mo", 0.3236, 0.9221, 0.0688], ["Te", 0.9932, 0.5915, 0.004], ["Te", 0.9918, 0.5892, 0.1333], ["Mo", 0.1562, 0.0886, 0.0682], ["Te", 0.8235, 0.7546, 0.0043], ["Te", 0.8236, 0.7564, 0.1334], ["Mo", 0.3248, 0.4228, 0.0685], ["Te", 0.9904, 0.0882, 0.0033], ["Te", 0.9905, 0.0888, 0.1329], ["Mo", 0.4904, 0.7559, 0.0682], ["Te", 0.1579, 0.4229, 0.004], ["Te", 0.1572, 0.4216, 0.1328], ["Mo", 0.49, 0.2541, 0.0685], ["Te", 0.1563, 0.9214, 0.0042], ["Te", 0.1564, 0.9223, 0.1329], ["Mo", 0.6568, 0.5906, 0.069], ["Te", 0.3242, 0.2557, 0.004], ["Te", 0.3226, 0.2542, 0.1326], ["Mo", 0.8245, 0.9226, 0.0682], ["Te", 0.4908, 0.5894, 0.0037], ["Te", 0.4897, 0.5906, 0.1329], ["Mo", 0.6562, 0.0886, 0.0684], ["Te", 0.3237, 0.756, 0.004], ["Te", 0.3243, 0.7559, 0.1332], ["Mo", 0.8279, 0.4234, 0.068], ["Te", 0.4889, 0.0872, 0.0042], ["Te", 0.4904, 0.0886, 0.1334], ["Mo", 0.9899, 0.755, 0.0689], ["Te", 0.6585, 0.4243, 0.0049], ["Te", 0.6608, 0.4224, 0.1311], ["Mo", 0.9908, 0.2546, 0.0681], ["Te", 0.6573, 0.9222, 0.0038], ["Te", 0.6573, 0.9225, 0.1326], ["O", 0.8088, 0.0012, 0.4127], ["O", 0.4946, 0.9098, 0.6814], ["O", 0.8141, 0.8531, 0.6411], ["O", 0.3819, 0.4999, 0.2764], ["Al", 0.2129, 0.7324, 0.5315], ["Al", 0.9914, 0.4439, 0.6246], ["Si", 0.7868, 0.7117, 0.8566], ["Si", 0.4522, 0.4179, 0.2748], ["O", 0.502, 0.3249, 0.7301], ["O", 0.9387, 0.4453, 0.7339], ["O", 0.3122, 0.9135, 0.347], ["O", 0.1104, 0.5508, 0.6586], ["O", 0.0702, 0.2157, 0.3477], ["O", 0.4991, 0.7235, 0.5147], ["O", 0.7141, 0.4026, 0.6805], ["O", 0.8555, 0.2134, 0.7578], ["Si", 0.246, 0.1282, 0.2799], ["O", 0.1623, 0.7584, 0.4689], ["O", 0.0204, 0.898, 0.7416], ["O", 0.8899, 0.4032, 0.4965], ["Si", 0.3606, 0.5866, 0.3148], ["Si", 0.9443, 0.3204, 0.7221], ["Al", 0.8866, 0.9458, 0.8344], ["Al", 0.665, 0.8889, 0.7762], ["O", 0.1952, 0.5819, 0.5266], ["O", 0.9746, 0.5398, 0.8202], ["Al", 0.9461, 0.2491, 0.3543], ["O", 0.5158, 0.4885, 0.4819], ["O", 0.9243, 0.2611, 0.4166], ["O", 0.897, 0.3003, 0.6623], ["O", 0.3738, 0.831, 0.5374], ["Al", 0.7515, 0.1197, 0.8003], ["O", 0.8379, 0.1228, 0.5003], ["Al", 0.8211, 0.4564, 0.5361], ["Si", 0.5238, 0.6132, 0.8185], ["O", 0.9251, 0.6513, 0.7532], ["Si", 0.5039, 0.3658, 0.4561], ["O", 0.1283, 0.7539, 0.5751], ["O", 0.7699, 0.6264, 0.6202], ["O", 0.2367, 0.4928, 0.3465], ["O", 0.6946, 0.1772, 0.842], ["O", 0.5034, 0.2551, 0.6412], ["O", 0.1832, 0.0649, 0.3371], ["O", 0.8409, 0.7854, 0.8024], ["O", 0.995, 0.4066, 0.3384], ["Si", 0.173, 0.2804, 0.7044], ["Si", 0.0955, 0.8392, 0.4462], ["Al", 0.9568, 0.2114, 0.5434], ["O", 0.6672, 0.3809, 0.5734], ["O", 0.4468, 0.1357, 0.5658], ["O", 0.926, 0.9694, 0.3352], ["Si", 0.1427, 0.8305, 0.6238], ["O", 0.3535, 0.271, 0.2871], ["O", 0.7773, 0.9944, 0.8199], ["O", 0.8483, 0.6262, 0.8675], ["O", 0.7771, 0.7132, 0.7137], ["O", 0.0339, 0.3763, 0.5791], ["O", 0.082, 0.335, 0.7213], ["O", 0.1423, 0.6557, 0.7458], ["O", 0.2908, 0.0462, 0.2518], ["Si", 0.8676, 0.7391, 0.5147], ["Si", 0.4786, 0.8074, 0.5619], ["O", 0.349, 0.7018, 0.294], ["O", 0.7183, 0.3982, 0.8278], ["Si", 0.199, 0.6696, 0.6914], ["Si", 0.1209, 0.5095, 0.3627], ["O", 0.6812, 0.1697, 0.4325], ["O", 0.5848, 0.2643, 0.9007], ["O", 0.4298, 0.7289, 0.6111], ["O", 0.5142, 0.5236, 0.7738], ["O", 0.3746, 0.7571, 0.4375], ["O", 0.5794, 0.7434, 0.6806], ["O", 0.8741, 0.4359, 0.9009], ["Al", 0.5867, 0.6486, 0.4872], ["O", 0.189, 0.8007, 0.2656], ["Al", 0.6914, 0.0529, 0.5323], ["Si", 0.2992, 0.0902, 0.5744], ["O", 0.7546, 0.477, 0.3644], ["O", 0.6053, 0.9503, 0.4766], ["Si", 0.7772, 0.1731, 0.6342], ["Si", 0.5984, 0.1852, 0.4727], ["Al", 0.7559, 0.4823, 0.6264], ["O", 0.254, 0.4058, 0.565], ["O", 0.3981, 0.5512, 0.8512], ["O", 0.0355, 0.0435, 0.8141], ["O", 0.6039, 0.3234, 0.4746], ["Si", 0.8508, 0.4979, 0.8538], ["O", 0.8181, 0.1098, 0.3318], ["O", 0.7255, 0.074, 0.677], ["O", 0.7411, 0.7351, 0.4983], ["Si", 0.3493, 0.1623, 0.8179], ["O", 0.6807, 0.8477, 0.3459], ["Si", 0.5722, 0.2364, 0.5933], ["Al", 0.9878, 0.3835, 0.4585], ["O", 0.4724, 0.6342, 0.3536], ["Si", 0.4237, 0.3809, 0.7567], ["O", 0.0705, 0.8098, 0.3902], ["O", 0.4897, 0.1807, 0.8143], ["O", 0.6629, 0.1925, 0.6187], ["Si", 0.3246, 0.0956, 0.4721], ["O", 0.5564, 0.7477, 0.7974], ["O", 0.5747, 0.1572, 0.7117], ["Si", 0.7311, 0.806, 0.6896], ["O", 0.0631, 0.1695, 0.5645], ["O", 0.6195, 0.0044, 0.7624], ["Si", 0.6199, 0.2527, 0.8454], ["O", 0.8484, 0.6012, 0.5178], ["O", 0.8264, 0.145, 0.5857], ["O", 0.6776, 0.6397, 0.3808], ["O", 0.2442, 0.0569, 0.7819], ["Si", 0.5759, 0.286, 0.6924], ["O", 0.3111, 0.1274, 0.874], ["Si", 0.5978, 0.0387, 0.7071], ["Si", 0.8749, 0.7727, 0.6177], ["Si", 0.8946, 0.7633, 0.75], ["O", 0.527, 0.3943, 0.3991], ["Si", 0.1065, 0.0367, 0.7662], ["O", 0.8871, 0.4815, 0.5982], ["O", 0.6098, 0.9297, 0.5723], ["Si", 0.0579, 0.0937, 0.3236], ["Al", 0.2708, 0.7807, 0.3127], ["O", 0.0751, 0.3413, 0.4982], ["Si", 0.8065, 0.9844, 0.356], ["O", 0.3148, 0.3752, 0.7223], ["O", 0.2112, 0.7945, 0.6659], ["Al", 0.7907, 0.1183, 0.4398], ["O", 0.3624, 0.2407, 0.4625], ["Si", 0.6333, 0.4953, 0.3637], ["O", 0.5761, 0.7377, 0.4337], ["O", 0.6434, 0.1669, 0.5256], ["Si", 0.5074, 0.8092, 0.4636], ["O", 0.3357, 0.6792, 0.697], ["O", 0.0052, 0.7991, 0.644], ["O", 0.8411, 0.8447, 0.884], ["O", 0.505, 0.4282, 0.2211], ["O", 0.2445, 0.0368, 0.5207], ["Al", 0.2041, 0.9475, 0.3682], ["O", 0.2299, 0.9813, 0.6137], ["O", 0.9144, 0.8205, 0.5635], ["Si", 0.1544, 0.4411, 0.5416], ["O", 0.4471, 0.0831, 0.464], ["O", 0.1695, 0.2768, 0.647], ["O", 0.1107, 0.5156, 0.4235], ["O", 0.7664, 0.9099, 0.7302], ["O", 0.3577, 0.2945, 0.8037], ["Si", 0.9979, 0.575, 0.7639], ["O", 0.6367, 0.627, 0.8536], ["Al", 0.2168, 0.6881, 0.4246], ["O", 0.2162, 0.9914, 0.434], ["O", 0.5696, 0.4717, 0.3113], ["Si", 0.1921, 0.2638, 0.5905], ["O", 0.1238, 0.142, 0.7271], ["O", 0.9839, 0.826, 0.4776], ["O", 0.1096, 0.1162, 0.2679], ["O", 0.2904, 0.2137, 0.5857], ["Si", 0.4636, 0.7669, 0.6675], ["Si", 0.607, 0.7203, 0.3762], ["O", 0.1757, 0.6645, 0.3606], ["H", 0.8332, 0.5433, 0.3524], ["H", 0.2478, 0.9522, 0.2539], ["H", 0.5862, 0.4345, 0.2173], ["H", 0.1631, 0.7488, 0.2374], ["H", 0.802, 0.3824, 0.9204], ["H", 0.2304, 0.1128, 0.8846], ["H", 0.4968, 0.2152, 0.9091], ["H", 0.3316, 0.567, 0.8427]]}, "definitions": "The barrier for holes is the channel's valence edge less the insulator's, and that for electrons is the insulator's conduction edge less the channel's. By our own rule, the glass's valence edge passes over one filled level for every 20 anions, which in oxides usually puts it 0.2 to 0.7 eV under the highest, and with nitrogen can put it further. Its conduction edge passes over up to as many empty levels that are spread over fewer than ten atoms.", "run_times": ["r²SCAN and HSE06 on the channel in our DFT code, 2 runs (3 to 12 atoms): 17 to 235 s each on 16 vCPUs (AMD EPYC, Intel Xeon).", "melt, quench and vibrations of the glass with PET-MAD, 6 runs (114 atoms): 998 to 3,211 s each on 4 vCPUs (AMD EPYC, Intel Xeon).", "r²SCAN relaxation of the glass in our DFT code, 6 runs (114 atoms): 89 to 119 s each on 16 vCPUs (AMD EPYC).", "levels of the glass in our DFT code, once with HSE06 and twice with dielectric-dependent PBE0, 6 runs (114 atoms): 182 to 553 s each on 16 vCPUs (AMD EPYC).", "melt and quench of the film with PET-MAD, 16 runs (166 atoms): 1,006 to 2,527 s each on 4 vCPUs (AMD EPYC, Intel Xeon).", "relaxation of the sheet on the film with PET-MAD and D3, 16 runs (202 atoms): 273 to 831 s each on 4 vCPUs (AMD EPYC, Intel Xeon).", "r²SCAN+rVV10 relaxation of the stack in our DFT code, 16 runs (202 atoms): 99 to 163 s each on 16 vCPUs (AMD EPYC, Intel Xeon)."]}